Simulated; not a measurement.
{"formula": "RbSrUO4", "space_group": "I4mm", "property": "magnetic ground state among collinear orders", "method": {"name": "r²SCAN+U (U = 1 eV on uranium)", "program": "dft", "known_error": "On oxides and halides of Ce and uranium we have tested it on only two measured magnets, which are too few to give its error."}, "notes": ["The moments are spins alone, and a site's is that within a sphere whose radius is about 0.4 of its atom's shortest bond.", "A label such as O1 counts that element's sites, in the structure's order.", "The values with spin–orbit coupling rest on a further run, with no atom moved and the spins started along c. All the others leave it out. A small change in an actinide's spin doesn't show that the coupling matters little.", "The moments on uranium are the spins alone, without the orbital moment, which opposes the spin and is usually as large or larger. The real moments on uranium, and their order, may be quite different, or they may vanish.", "In our tests on UO₂, CeO₂ and CeF₃, the gap in r²SCAN+U was about 1 to 3 eV too narrow (against the measured gaps in Chen and Kaltsoyannis, J. Phys. Chem. C 126, 11426, 2022; Lukens et al., Chemical Science, 2023; and Itoh et al., Journal of Luminescence, 2009).", "With spin–orbit coupling a gap in r²SCAN+U is usually too narrow, so it needn't be nearer the real one than the gap without."], "caution": "Some of these results are doubtful; see the notes after them.", "structure": {"cell": {"a": 4.385, "c": 13.029}, "sites": [["Rb", "2a", 0, 0, 0], ["Sr", "2a", 0, 0, 0.2944], ["U", "2a", 0, 0, 0.6454], ["O", "2a", 0, 0, 0.4863], ["O", "2a", 0, 0, 0.8012], ["O", "4b", 0, 0.5, 0.1631]], "relaxed_in": "r²SCAN+U (U = 1 eV on uranium)", "starting_structure": "a guess, made by putting other elements into a known structure and scaling its cell"}, "values": {"magnetic_order": "antiferromagnetic", "kind_of_order_is_decided_in_this_method": true, "net_moment_μB_per_formula_unit": 0.0, "site_moments_μB": {"U": [0.86, -0.86], "O1": [0.04, -0.04], "O2": [0.04, -0.04]}, "with_spin_orbit": {"sizes_of_spin_moments_μB": {"U": 0.8}}, "without_it_on_the_same_k_points": {"sizes_of_spin_moments_μB": {"U": 0.86}}, "list_of_orders": [{"order": "the ground state's order (spins opposed in all of the U–U pairs at 4.38 Å and half at 7.21 Å)", "energy_meV_per_magnetic_atom": -4.6}, {"order": "spins opposed in half of the U–U pairs at 4.38 Å and half at 7.21 Å", "energy_meV_per_magnetic_atom": -2.3}, {"order": "spins opposed in none of the U–U pairs at 4.38 Å and all at 7.21 Å", "energy_meV_per_magnetic_atom": -0.2}, {"order": "parallel spins", "energy_meV_per_magnetic_atom": 0}]}, "ground_state": {"method": "r²SCAN+U", "program": "dft", "energy_above_hull_meV_per_atom": 60}, "notes_on_the_results": {"notes": ["By their coarse meshes of k-points, the list's energies can be several meV off.", "Spins are opposed in all of the U–U pairs at 4.38 Å and in none at 6.20 Å. The spins form alternating (110) layers, 3.1 Å apart. The pairs that O bridges at over 140° are U–O–U at 4.38 Å (168°), all opposed.", "This is the lowest state found from five collinear starts. The list's distances and energies, per U, are from rougher runs with fewer k-points, on the structure relaxed from parallel spins. With the full k-points, and relaxed only where that promised a gain, this state lies 4.6 meV per U below parallel spins. Relaxing this order promised next to no gain, so its structure is the one to which the parallel start relaxed. The list leaves out the state without moments, which lies at +858.", "The electrons with a U may settle in several states, and this is the lowest that a search found in this cell."]}}